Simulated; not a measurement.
{"material": "amorphous Hf₈₅Si₁₀Al₅ oxide", "nominal_atomic_percent": {"Al": 1.68, "Hf": 28.57, "O": 66.39, "Si": 3.36}, "how_its_cells_were_made": "The learned potential PET-MAD-S 1.6 cooled 6 melts of about 100 atoms (starting temperature 4200 to 4500 K) at 93 to 98 K/ps, with its pressure corrected to DFT's, to 45% of their starting temperature, and then to 300 K in a few ps. VASP, in r²SCAN+rVV10 without spin, then relaxed each glass's atoms and volume at 0 K. Springs kept the hot anions from pairing. So fast a quench leaves more disorder than a real glass has, and the composition may really crystallise or unmix.", "cell": "Number 5 of 6. One cell's values scatter about the glass's.", "atoms_in_the_cell": {"Hf": 29, "O": 66, "Si": 4}, "structure": {"method": "A learned potential's quench, last relaxed in r²SCAN+rVV10 by our DFT code.", "cubic_cell_side_angstrom": 10.598, "positions_angstrom": {"Hf": [[6.96, 3.53, 0.52], [8.12, 4.73, 6.15], [5.64, 7.59, 6.27], [0.35, 4.67, 7.74], [3.68, 7.51, 4.0], [2.09, 5.28, 2.21], [5.22, 2.59, 6.58], [10.59, 7.86, 1.84], [9.67, 5.99, 10.26], [5.13, 1.11, 1.5], [2.68, 9.57, 1.83], [10.35, 2.22, 10.41], [4.74, 9.69, 9.37], [3.42, 5.29, 7.03], [8.95, 1.22, 2.43], [7.16, 10.34, 6.73], [5.35, 6.89, 0.7], [6.82, 5.9, 8.74], [2.06, 1.31, 7.68], [5.32, 4.17, 3.8], [6.61, 8.82, 3.5], [10.42, 2.15, 5.41], [7.92, 9.44, 0.33], [4.14, 0.39, 4.52], [8.88, 4.58, 2.85], [3.37, 3.65, 10.02], [0.52, 9.6, 4.56], [0.16, 6.24, 4.79], [2.32, 6.96, 9.91]], "O": [[1.07, 0.43, 6.1], [4.03, 8.01, 2.06], [5.31, 10.29, 2.9], [7.35, 8.88, 5.4], [6.77, 7.92, 1.69], [2.61, 9.44, 4.1], [6.73, 3.92, 7.86], [2.43, 3.35, 1.72], [4.82, 2.34, 3.37], [8.99, 5.45, 8.04], [0.9, 6.17, 0.74], [6.7, 7.61, 9.82], [4.98, 6.25, 7.88], [4.84, 9.08, 4.95], [7.01, 1.8, 1.76], [1.92, 2.32, 9.74], [10.53, 1.11, 8.7], [9.27, 6.17, 1.7], [5.59, 5.1, 10.28], [6.58, 1.47, 7.85], [1.12, 2.96, 7.03], [6.77, 4.53, 2.35], [3.83, 5.46, 3.23], [10.01, 7.97, 3.83], [0.7, 9.67, 2.49], [0.51, 8.02, 6.08], [3.73, 6.9, 5.87], [7.18, 6.42, 6.72], [9.05, 3.21, 1.3], [2.34, 5.09, 8.82], [8.2, 2.53, 9.65], [5.01, 2.71, 0.25], [5.94, 0.86, 5.51], [6.63, 3.67, 5.26], [8.82, 2.79, 7.0], [1.35, 2.49, 4.12], [9.47, 8.11, 0.18], [9.2, 0.51, 0.5], [5.78, 9.16, 7.63], [10.54, 4.15, 9.74], [2.9, 0.94, 2.67], [8.29, 9.92, 8.81], [0.36, 4.88, 3.25], [4.01, 3.3, 8.12], [4.13, 7.91, 10.07], [6.16, 10.45, 0.0], [1.65, 8.46, 0.53], [9.9, 0.52, 4.17], [9.05, 2.82, 3.95], [10.14, 4.46, 5.84], [3.34, 5.6, 0.55], [1.71, 6.99, 3.39], [0.26, 9.31, 8.28], [2.48, 7.92, 8.07], [8.06, 9.92, 2.44], [1.52, 5.7, 6.36], [8.67, 5.78, 4.48], [0.46, 1.71, 1.73], [3.51, 0.19, 8.41], [3.54, 1.51, 6.1], [9.15, 0.19, 6.66], [4.24, 4.15, 5.62], [7.94, 5.12, 10.33], [0.4, 6.79, 8.7], [3.72, 10.54, 0.46], [5.78, 6.97, 4.18]], "Si": [[0.93, 8.0, 7.66], [1.76, 2.13, 2.61], [7.7, 2.61, 8.15], [9.7, 10.41, 8.15]]}}, "density": {"method": "The volume that VASP's r²SCAN+rVV10 gave after the learned potential's quench.", "known_error": "It was 4% from the measured density (root mean square) in 45 oxide glasses and dense films.", "g_per_cm3": 8.85}, "thermal_conductivity": {"method": "Calculated by the harmonic theory of Allen and Feldman, in r²SCAN+rVV10 without spin, by our plane-wave PAW DFT code. That relaxed the cell's atoms again at its volume, to 0.003 eV/Å, and found its force constants by perturbation theory, at 500 eV and Γ. They were interpolated to 4×4×4 wavevectors, with the long-ranged forces of the Born charges. A mode's diffusivity sums its couplings to the others by the heat flux, and we gave that sum's delta function a Gaussian's standard deviation of 1.2 meV, which is four spacings of the lower half of the modes. The modes have Bose–Einstein statistics, and the structure is frozen at every temperature. Anharmonicity, the long free paths of sound waves, any electrons' heat and a film's interfaces are left out.", "known_error": "It usually reads low, and it failed its check on films. For about 55 bulk oxide glasses at room temperature, it gave a median 0.8 of the measured value, and 0.65 to 1.1 for eight in ten. About a quarter of those were measured as diffusivities, which we multiplied by our own heat capacities. For 19 oxide and nitride films the median was 0.8 too, but that range was 0.5 to 1.6, and it predicted the changes between one laboratory's films no better than assuming none. In–Zn and In–Ga–Zn oxides read 0.45 to 0.75, and no oxide of Hf or Zr could be checked. Other temperatures are nearly unchecked, and the cold values can be much lower still, as Si₃N₄'s was at 100 K.", "cautions": ["Some of these results are doubtful; see the notes after them."], "at_300_k_w_per_m_k": 0.845, "along_x_y_and_z_at_300_k_w_per_m_k": [0.857, 0.795, 0.882], "by_temperature_w_per_m_k": {"100 K": 0.402, "150 K": 0.563, "200 K": 0.687, "250 K": 0.779, "300 K": 0.845, "400 K": 0.927, "500 K": 0.974, "600 K": 1.0}, "notes_on_the_results": {"cautions": ["In this cell, the Bragg reflections are near or over our limit for a glass, so there may be some crystalline order."]}}, "dielectric_response": {"method": "Perturbation theory in r²SCAN+rVV10 by our DFT code, on a shifted 2×2×2 mesh, with the ions' part from the harmonic modes at Γ. One soft mode can dominate that part in a cell.", "known_error": "These weren't themselves checked against measurements. In 356 oxide cells both constants were a median 2% above those of a method in VASP, whose static constant erred by about 25% against measured oxides. That one was 1.6 to 1.8 times too high for five of nine films with much La or Zr, and only 0.4 to 0.6 of the four highest measured constants, those of Nb₂O₅, SrTa₂O₆, LaLuO₃ and a bismuth borate.", "electronic_dielectric_constant": 4.22, "static_dielectric_constant": 17.7, "mean_born_charges_e": {"Hf": 4.97, "O": -2.4, "Si": 3.55}}, "run_times": ["r²SCAN+rVV10 relaxation, perturbation theory with a field and Allen–Feldman sums in our DFT code (99 atoms): 740 s on 16 vCPUs (AMD EPYC)."]}